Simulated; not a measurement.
{"formula": "Rb6Au3O", "space_group": "R-3", "property": "relaxed structure and formation energy", "method": {"name": "r²SCAN", "program": "our DFT code", "known_error": "On alloys and other crystals with few anions or none in our tests, it missed measured formation enthalpies by 0.05 eV per atom and volumes by 1.5% on average. Its competing phases and elements may have used any of our builds. Put on one zero, their energies agreed within 0.13 meV per atom in nine of ten, but about one magnetic run in fifty ended in another state."}, "notes": ["The values with spin–orbit coupling rest on a further run, with no atom moved. All the others leave it out. In our tests on six compounds, our DFT code and VASP differed by 0.01 eV per atom on average in the coupling's effect on the formation energy.", "The hull is built from a list of measured and predicted phases of these elements, in the same method. Most of those were relaxed by a learned potential and then loosely by DFT, which in a few left the potential's cell as it was.", "In our tests the cohesive energies of 22 transition metals missed by 0.4 eV per atom on average, and a compound carries its elements' errors in proportion.", "The states at the Fermi level are averaged over about 0.1 eV.", "A label such as Rb1 counts that element's sites, in the structure's order.", "The formation energy is relative to bcc Rb, fcc Au and O₂ molecules.", "Our list of phases has no other structure of this formula, so none was compared."], "values": {"formation_energy_eV_per_atom": -0.474, "energy_above_hull_meV_per_atom": 50, "cohesive_energy_eV_per_atom": 2.23, "band_gap_eV": 0.0, "states_at_fermi_level_per_eV_per_atom": 0.37, "unenhanced_sommerfeld_coefficient_mJ_per_K2_per_mol_of_atoms": 0.86, "density_g_per_cm3": 4.42, "volume_Å3_per_atom": 42.04, "magnetic_order": "none", "formation_energy_with_spin_orbit_eV_per_atom": -0.438, "band_gap_with_spin_orbit_eV": 0.0, "states_at_fermi_level_with_spin_orbit_per_eV_per_atom": 0.38, "dimensions_of_bonding": 3, "is_polar": false, "nearest_neighbours_Å": {"Rb–O": 2.76, "Rb–Au": 3.41}, "neighbours": {"Rb1": "1 O at 2.76 Å, 4 Au (3 at 3.41 to 3.50 and 1 at 4.06 Å) and 2 Rb at 3.65 Å", "Rb2": "1 O at 2.77 Å and 3 Au (1 at 3.46, 1 at 3.51 and 1 at 3.58 Å)", "Au": "7 Rb (6 at 3.41 to 3.58 and 1 at 4.06 Å)", "O1": "6 Rb at 2.77 Å [ORb₆ octahedron]", "O2": "6 Rb at 2.76 Å [ORb₆ octahedron, angles 83 to 97°]"}, "lowest_mixture_of_other_formulas": [{"formula": "Rb5Au4", "space_group": "P2_1/c", "share_of_atoms": 0.491, "formation_energy_eV_per_atom": -0.299, "structure_is_by_analogy": true}, {"formula": "Rb3AuO", "space_group": "Pnma", "share_of_atoms": 0.409, "formation_energy_eV_per_atom": -0.772, "structure_is_by_analogy": true}, {"formula": "Rb9O2", "space_group": "P2_1/m", "share_of_atoms": 0.1, "formation_energy_eV_per_atom": -0.607, "structure_is_from": "the Materials Project"}], "energy_above_that_mixture_meV_per_atom": 50}, "structure": {"cell": {"a": 14.156, "c": 14.533}, "sites": [["Rb", "18f", 0.0263, 0.1805, 0.4051], ["Rb", "18f", 0.0483, 0.1823, 0.8949], ["Au", "18f", 0.044, 0.2817, 0.6693], ["O", "3a", 0, 0, 0], ["O", "3b", 0, 0, 0.5]], "relaxed_in": "r²SCAN", "before_relaxation": {"source": "a calculated one from the Alexandria database", "space_group": "R-3", "cell": {"a": 14.127, "c": 15.963}, "sites": [["Rb", "18f", 0.0267, 0.1748, 0.3992], ["Rb", "18f", 0.0299, 0.1798, 0.9031], ["Au", "18f", 0.0443, 0.2754, 0.6948], ["O", "3a", 0, 0, 0], ["O", "3b", 0, 0, 0.5]]}}, "notes_on_the_results": {"notes": ["DFT reaches this structure both by itself and after a learned potential has taken the relaxation's first steps. No distortion of lower symmetry was looked for, except any that an order of spins or orbitals brings, so the crystal may be unstable against one.", "The Rb₃AuO in the mixture lies 20 meV per atom below a measured form, which is in space group Pm-3m (COD 1510260).", "No lower state came from starting with parallel spins."]}, "run_times": {"relaxation_and_ground_state": ["The learned potential PET-MAD, first guess at the structure, which DFT may not use (20 atoms): 14 s on 4 vCPUs (AMD EPYC).", "Our DFT code, r²SCAN single point, 5 runs (20 atoms): from 11 s (3×3×3 k-mesh, spin-polarised) to 22 s (54 k-points, spin-polarised, light settings) on 16 vCPUs (Intel Xeon), summing to 79 s.", "Our DFT code, r²SCAN relaxation, 4 runs (20 atoms): from 22 s (3×3×3 k-mesh, 2 steps) to 47 s (128 k-points, 2 steps) on 16 vCPUs, summing to 2.6 min.", "Our DFT code, r²SCAN single point with band energies (20 atoms, 54 k-points, bands at 70 k-points): 52 s on 16 vCPUs (Intel Xeon).", "Our DFT code, r²SCAN single point with density of states (20 atoms, 3×3×3 k-mesh, 6×6×6 k-mesh for the density of states): 30 s on 16 vCPUs (Intel Xeon).", "Our DFT code, r²SCAN+SOC single point with density of states (20 atoms, 3×3×3 k-mesh, 6×6×6 k-mesh for the density of states): 82 s on 16 vCPUs (Intel Xeon).", "Together these used 1.8 vCPU-hours."]}}